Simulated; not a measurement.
{"formula": "MnGa2SeS3", "space_group": "P1", "property": "refractive index and optical absorption", "method": {"name": "r²SCAN by independent particles, moved to HSE06's gap, without excitons, local fields, phonons or spin–orbit coupling", "program": "dft", "known_error": "We have no test on magnets, and in our tests on 54 other crystals with direct gaps over 1.2 eV, it missed the refractive index measured below the gap by 3% on average."}, "notes": ["In a magnet one shift for all transitions is crude, and those within an ion's own shell, which colour many such crystals, are missing.", "The onsets share the error of HSE06's gap. In our tests on eight chalcogenides of divalent manganese, HSE06 missed the measured gap by 0.3 eV on average, and was about 1 eV too narrow in the one oxide.", "The remaining notes are on the crystal's structure and ground state.", "r²SCAN can choose the wrong magnetic order, or give one to a crystal that really has none."], "caution": "The crystal's structure or ground state is in some doubt; see the notes after the results.", "structure": {"cell": {"a": 5.486, "b": 5.558, "c": 6.459, "alpha": 114.55, "beta": 114.6, "gamma": 90.58}, "sites": [["Mn", "1a", 0, 0, 0], ["Ga", "1a", 0.2323, 0.7448, 0.4866], ["Ga", "1a", 0.4854, 0.5056, 0.9913], ["Se", "1a", 0.6044, 0.1344, 0.7164], ["S", "1a", 0.1189, 0.6152, 0.7336], ["S", "1a", 0.3742, 0.3959, 0.2507], ["S", "1a", 0.8583, 0.8654, 0.2509]], "relaxed_in": "r²SCAN", "starting_structure": "a calculated one from the Open Quantum Materials Database"}, "values": {"refractive_index_at_long_wavelengths": 2.35, "electronic_permittivity": 5.5, "refractive_index_at_589_nm": 2.46, "refractive_index_at_589_nm_by_polarisation": {"at 39° from c": 2.44, "at 42° from a": 2.47, "at 49° from b": 2.48}, "birefringence_at_long_wavelengths": 0.028, "birefringence_at_589_nm": 0.033, "abbe_number": 15, "onset_of_direct_absorption_at_1_per_μm_eV": 3.32, "onset_above_band_gap_eV": 0.07, "onset_of_direct_absorption_at_10_per_μm_eV": 3.73, "direct_absorption_at_589_nm_per_μm": 0, "efficiency_of_an_ideal_solar_cell_0.5_μm_thick_by_direct_absorption_percent": 2.1}, "ground_state": {"method": "r²SCAN", "program": "dft", "energy_above_hull_meV_per_atom": 3, "magnetic_order": "antiferromagnetic"}, "notes_on_the_results": {"notes": ["Every transition is moved up by 0.82 eV, which makes the least direct gap 3.26 eV, as in HSE06. That is also its band gap, to within 0.02 eV.", "The transition across r²SCAN's least direct gap is allowed: its Kane energy 2|p|²/m is 1.04 eV, as a mean over polarisations.", "Some polarisation reaches 1 per μm at 3.26 eV, and at 3.47 eV all of them do, a spread of 0.21 eV. The first polarisation lies at 20° from c and the last at 27° from b, 85° apart.", "Up to 10 eV, the mean ε₂, smoothed, has a peak of 8.4 at 6.9 eV.", "The remaining notes are on the crystal's structure and ground state.", "Without a U, the gap in r²SCAN of a compound with moments on an open d shell can be several times too narrow."]}, "run_times": {"this_property": ["HSE06 single point with band energies (14 atoms, 24 k-points, bands at 5 k-points, spin-polarised): 84 s on 16 vCPUs (AMD EPYC).", "r²SCAN single point with independent-particle optics, 2 runs (14 atoms, 144 k-points, spin-polarised): 78 s (1 k-point for the optics, 34 empty bands) and 24 min (70 empty bands) on 16 vCPUs (AMD EPYC).", "Together these used 7.2 vCPU-hours."]}}